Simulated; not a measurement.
{"formula": "Cu2GeS3", "space_group": "Imm2", "property": "thermal expansion", "method": {"name": "the quasi-harmonic approximation to first order (Grüneisen's relation), by finite displacements in r²SCAN", "program": "The DFT code for the forces and stresses, with our own scripts for the phonons and their sums", "known_error": "In our test of r²SCAN on 24 metals, mostly elements, the mean coefficient near 300 K was typically 10% from the measured one, and nine in ten were within 27%, while along an axis r²SCAN and PBEsol differed by up to 7 × 10⁻⁶/K in seven metals, and by 17 in a layered one."}, "notes": ["The phonons are frozen waves at one special wavevector, in a supercell of 24 atoms, with the crystal pulled and pushed by up to 0.8%.", "The modes and the stiffness are kept as at 0 K, so above 300 K a real crystal's coefficient usually rises further than these do.", "The full quasi-harmonic approximation, which lets the crystal soften as it swells, is no surer than the first order. Here the full approximation takes each frequency as a straight line in the strain. In our test on seven cubic crystals, a fifth to a third of its rise over the first-order value came from that simplification.", "In our test, a finer set of wavevectors typically moved the Grüneisen parameter of a group of modes by under 0.1, but by up to 0.4, and its mean frequency by up to 6%.", "The listed modes are at the volume of 0 K, and their Grüneisen parameters are for pressure from all sides. A single mode's is less sure than a group's, above all at a low frequency.", "In a metal the axes are much less sure than their mean.", "Left out are defects, melting and other changes of phase, and any anharmonicity beyond the modes' shift with strain.", "A mean coefficient is over the directions, and at one temperature unless a range is named. The bulk moduli are Reuss's bound. Those at 0 and 300 K are the static lattice's at those temperatures' volumes, so they have only the softening that comes from swelling. The modes are grouped by frequency, and their Grüneisen parameters are weighted by heat capacity. Those, the thermal pressures and any compliances are at the volume of 0 K with zero-point motion, and the mean coefficient is the thermal pressure over three times the modulus there.", "Wavevectors q are in the reciprocal axes of the conventional cell.", "The remaining notes are on the crystal's structure and ground state.", "r²SCAN puts Cu's and Ag's filled d levels too high, so such a compound's gap is typically 0.6 to 1.1 eV too narrow, and can close."], "caution": "Some of these results are doubtful; see the notes after them.", "structure": {"cell": {"a": 3.748, "b": 11.105, "c": 5.277}, "sites": [["Cu", "4d", 0, 0.3334, 0], ["Ge", "2a", 0, 0, 0.0304], ["S", "2b", 0, 0.5, 0.2591], ["S", "4d", 0, 0.1678, 0.2562]], "relaxed_in": "r²SCAN", "starting_structure": "a calculated one from the Materials Project"}, "values": {"mean_linear_expansion_at_300_K_1e-6_per_K": 11.7, "expansion_by_axis_at_300_K_1e-6_per_K": {"a": 13.2, "b": 10.7, "c": 11.2}, "thermal_pressure_by_axis_at_300_K_MPa_per_K": {"a": 2.8, "b": 2.8, "c": 2.8}, "compliances_at_0_K_per_TPa": {"S11": 13.3, "S22": 9.12, "S33": 17.8, "S12": -0.03, "S13": -8.6, "S23": -5.15}, "mean_linear_expansion_by_temperature_1e-6_per_K": {"100 K": 5.6, "200 K": 10.2, "300 K": 11.7, "400 K": 12.4, "500 K": 12.7, "700 K": 13.1, "1000 K": 13.3, "1300 K": null}, "mean_linear_expansion_from_300_to_1000_K_1e-6_per_K": 12.9, "fully_quasi_harmonic_expansion_at_300_K_1e-6_per_K": 12.4, "electrons_part_of_expansion_1e-6_per_K": 0.1, "mean_gruneisen_parameter_at_300_K": 1.36, "mean_frequency_by_third_of_the_modes_cm-1": {"lowest": 88, "middle": 205, "highest": 323}, "gruneisen_parameter_by_third_of_the_modes": {"lowest": 0.5, "middle": 2.0, "highest": 1.7}, "part_of_mean_expansion_by_third_of_the_modes_1e-6_per_K": {"lowest": 1.5, "middle": 5.7, "highest": 4.4}, "thermal_pressure_at_300_K_MPa_per_K": 2.8, "zero_point_swelling_percent_of_volume": 0.68, "volume_at_300_K_Å3_per_atom": 18.55, "density_at_300_K_g_per_cm3": 4.42, "static_bulk_modulus_GPa": 81, "bulk_modulus_at_0_K_GPa": 79, "bulk_modulus_at_300_K_GPa": 77, "heat_capacity_at_constant_pressure_at_300_K_J_per_K_mol_atoms": 23.0, "specific_heat_at_300_K_J_per_g_K": 0.467, "electrons_part_of_heat_capacity_J_per_K_mol_atoms": 0.1, "calculated_wavevectors": [{"at": "q = (1/4, 3/4, 0)", "modes_as_cm-1_and_gruneisen_parameter": [[71, 0.4], [75, -0.2], [80, 0.3], [90, 0.5], [98, 0.6], [113, 1.3], [136, 1.3], [156, 1.7], [161, 2.0], [249, 2.5], [259, 2.26], [269, 2.11], [276, 1.95], [290, 1.78], [297, 1.85], [309, 1.73], [365, 1.38], [401, 1.3]]}]}, "measured": ["Measured on Cu2GeS3 (α, tetragonal): density 4.43 g/cm³ (calculated from X-ray cell).", "Measured on Cu2GeS3 (α, tetragonal): density 4.46 g/cm³ (experimental).", "Measured on Cu2GeS3 (high-temperature, F-43m): heat capacity 151 J/(mol K), or 25.2 J/(K·mol of atoms) (300 K).", "Measured on Cu2GeS3 (high-temperature, F-43m): heat capacity 151 J/(mol K) (300 K).", "Measured on Cu2GeS3 (diamond type): linear thermal expansion coefficient 7.2 10⁻⁶/K.", "Measured on Cu2GeS3 (high-temperature cubic, F-43m): linear thermal expansion coefficient 7.2 10⁻⁶/K (polycrystal).", "Measured on Cu2GeS3 (cubic, F-43m): linear thermal expansion coefficient 7.2 10⁻⁶/K (300 K, high-temperature allotrope).", "Measured on Cu2GeS3 (high-temperature, F-43m): linear thermal expansion coefficient 7.2 10⁻⁶/K (300 K)."], "ground_state": {"method": "r²SCAN", "program": "dft", "energy_above_hull_meV_per_atom": 11, "magnetic_order": "none"}, "notes_on_the_results": {"notes": ["The wavevectors were chosen by the learned potentials PET-OMAD and PET-MAD, which give 8.7 and 10.5 × 10⁻⁶/K for the mean coefficient at 300 K, on structures that the potentials relaxed and DFT didn't. To judge by them, this set may miss the mean coefficient by 0.2 × 10⁻⁶/K, and an axis by 0.8.", "By 1300 K its length along an axis has changed by over 1.7%, beyond which this first-order theory isn't trusted. At face value, and if the crystal stays solid, its mean coefficient is 13.5 × 10⁻⁶/K at 1300 K, which isn't counted as a result.", "Modes with a negative Grüneisen parameter cancel under 1% of what the rest adds to the mean coefficient.", "In DFT the crystal has no imaginary mode at the wavevectors that were calculated for these numbers, near the volume that zero-point motion gives it. The electrons are smeared by 0.25 eV, which can hide an instability that comes from states near the Fermi level. The crystal is stable throughout the zone in the learned potentials PET-OMAD, PET-MAD and PET-OMat, on structures that the potentials relaxed and DFT didn't.", "A separate calculation of its harmonic spectrum, by frozen waves, found no imaginary mode at its own wavevectors."]}, "run_times": {"this_property": ["The learned potential PET-OMAD, relaxation, and quasi-harmonic phonons in supercells (6-atom unit cell): 2.1 min on 4 vCPUs (AMD EPYC).", "The learned potential PET-MAD, relaxation, and quasi-harmonic phonons in supercells (6-atom unit cell): 2.5 min on 4 vCPUs (AMD EPYC).", "The learned potential PET-OMat, relaxation, and quasi-harmonic phonons in supercells (6-atom unit cell): 2.2 min on 4 vCPUs (AMD EPYC).", "r²SCAN single point, 26 runs (6 atoms, 960 k-points): 24 to 46 s each on 4 vCPUs (Intel Xeon), summing to 18 min.", "r²SCAN single point, 60 runs (24 atoms, 84 k-points): 23 to 54 s each on 16 vCPUs (Intel Xeon), summing to 34 min.", "Together these used 11 vCPU-hours."]}}